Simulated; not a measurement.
{"formula": "C17H19NO2", "space_group": "P2_1", "property": "effective masses", "method": {"name": "r²SCAN+rVV10 without spin–orbit coupling or phonons, as the bare bands' conductivity masses, averaged over each edge's carriers at 300 K", "program": "The DFT code and BoltzTraP2 26.3.1"}, "notes": ["A carrier's mass is the harmonic mean over directions.", "The distance to the next band is the least at one k-point, among the states within 0.1 eV of the edge.", "A density-of-states mass gives the effective density of states at 300 K, and can lie under the conductivity mass where a band isn't parabolic.", "Values are capped at 50 mₑ. A heavier mass is only rough, and the interpolation's noise can make it far too light.", "Coordinates of k are in the reciprocal axes of the conventional cell.", "The remaining notes are on the crystal's structure and ground state.", "In a crystal of molecules, the gap in r²SCAN+rVV10 was typically 35 to 45% narrower than by G₀W₀ in our tests."], "values": {"electron_mass_mₑ": 5.9, "electron_masses_by_direction_mₑ": {"at 13° from a": 2.9, "at 13° from the normal to the ab plane": 6.4, "along b": "over 50"}, "electron_density_of_states_mass_mₑ": 6.1, "effective_density_of_conduction_states_at_300_K_per_cm3": 3.8e+20, "conduction_bottom_at": "zone-boundary point k = (0.5, 0, 0)", "distance_to_the_next_conduction_band_eV": 0.0, "hole_mass_mₑ": 8.3, "hole_masses_by_direction_mₑ": {"normal to the bc plane": 4.6, "along c": 13, "along b": 15}, "hole_density_of_states_mass_mₑ": 7.2, "effective_density_of_valence_states_at_300_K_per_cm3": 4.9e+20, "valence_top_at": "zone-boundary point k = (0.5, 0, −0.5)", "distance_to_the_next_valence_band_eV": 0.0}, "structure": {"cell": {"a": 5.878, "b": 18.05, "c": 6.15, "beta": 95.27}, "sites": [["C", "2a", -0.0055, 0, 0.475], ["C", "2a", 0.0076, 0.0812, 0.1754], ["C", "2a", 0.0142, 0.6619, 0.1507], ["C", "2a", 0.091, 0.7422, 0.503], ["C", "2a", 0.1175, 0.609, 0.0261], ["C", "2a", 0.1338, 0.6882, 0.3417], ["C", "2a", 0.1613, 0.8522, 0.8813], ["C", "2a", 0.2773, 0.7428, 0.6563], ["C", "2a", 0.3199, 0.7838, 0.8661], ["C", "2a", 0.3401, 0.5827, 0.0898], ["C", "2a", 0.3287, 0.9154, 0.9456], ["C", "2a", 0.3541, 0.6581, 0.4063], ["C", "2a", 0.4035, 0.3355, 0.8428], ["C", "2a", 0.4378, 0.3178, 0.0885], ["C", "2a", 0.4289, 0.901, 0.1819], ["C", "2a", 0.4591, 0.6061, 0.2814], ["C", "2a", 0.4696, 0.3956, 0.1865], ["H", "2a", -0.0091, 0.0426, 0.6003], ["H", "2a", 0.0613, 0.2753, 0.4928], ["H", "2a", 0.0375, 0.8442, 1.0008], ["H", "2a", 0.1113, 0.4533, 0.486], ["H", "2a", 0.0671, 0.8633, 0.7234], ["H", "2a", 0.1558, 0.1818, 0.9032], ["H", "2a", 0.1699, 0.9825, 0.4611], ["H", "2a", 0.2273, 0.3527, 0.7967], ["H", "2a", 0.2547, 0.9705, 0.9189], ["H", "2a", 0.2942, 0.7445, 0.9968], ["H", "2a", 0.3017, 0.2843, 0.1475], ["H", "2a", 0.2945, 0.886, 0.2853], ["H", "2a", 0.3205, 0.4311, 0.149], ["H", "2a", 0.4181, 0.5441, -0.015], ["H", "2a", 0.3714, 0.0857, 0.6667], ["H", "2a", 0.4206, 0.1752, 0.3141], ["H", "2a", 0.4397, 0.2877, 0.742], ["H", "2a", 0.4823, 0.4497, 0.7472], ["H", "2a", 0.4842, 0.8953, 0.6371], ["O", "2a", 0.1073, 0.5276, 0.7298], ["O", "2a", 0.1958, 0.1021, 0.2516], ["N", "2a", 0.4344, 0.6916, 0.5962]], "relaxed_in": "r²SCAN+rVV10", "starting_structure": "a measured one from the Crystallography Open Database"}, "ground_state": {"method": "r²SCAN+rVV10", "program": "dft", "energy_above_hull_meV_per_atom": 139, "magnetic_order": "none"}, "notes_on_the_results": {"notes": ["Electrons, whose edge lies at the zone-boundary point k = (0.5, 0, 0): 2.85 mₑ at 13° from a, 6.36 at 13° from the normal to the ab plane and 250 along b, with a harmonic mean of 5.86. Their density-of-states mass, with all bands and valleys, is 6.11 mₑ. At the edge's own wavevector, the next band lies 0.01 eV higher. Among the states within 0.1 eV of the edge, that vertical distance falls to zero."], "on_the_method": {"known_error": "We have no test on crystals of molecules or on bands as narrow as its electrons' and holes', whose masses depend strongly on the functional, and whose real carriers often hop as small polarons."}}, "run_times": {"this_property": ["r²SCAN+rVV10 single point with band energies, 4 runs (78 atoms, 16 k-points): from 18 s (bands at 39 k-points) to 4.0 min (bands at 320 k-points) on 16 vCPUs, summing to 10 min.", "BoltzTraP2, band interpolation and Boltzmann transport (78 atoms, 4 bands, 172 irreducible k-points): 3 s on 4 vCPUs (AMD EPYC).", "Together these used 2.8 vCPU-hours."]}}